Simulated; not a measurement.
{"formula": "K3Ga2As2", "space_group": "Immm", "property": "Bader charges", "method": {"name": "r²SCAN+rVV10, with Bader's analysis of the density", "program": "our DFT code", "known_error": "In our tests on over 100 crystals, our DFT code's and VASP's mean charges of an element differed by 0.01 e in the median, and by about 0.3 e at most, in perchlorates, where our DFT code's match a calculation with all the electrons."}, "notes": ["A Bader charge is not an oxidation state: in a salt it's usually smaller, and in an alloy it also counts how the atoms share the space.", "Our own script averages the atoms' charges, and gives any maximum of the density on a bond between two like atoms of a non-metal or metalloid to those atoms.", "Electrons between the atoms, as in an electride, count as an atom's unless the density has a maximum there."], "structure": {"cell": {"a": 4.029, "b": 5.257, "c": 19.169}, "sites": [["K", "2a", 0, 0, 0], ["K", "4j", 0.5, 0, 0.186], ["Ga", "4i", 0, 0, 0.4375], ["As", "4j", 0.5, 0, 0.3655]], "relaxed_in": "r²SCAN+rVV10", "starting_structure": "a calculated one from the Alexandria database"}, "values": {"mean_charges_e": {"K": 0.75, "Ga": 0.07, "As": -1.19}, "mean_basin_volumes_Å3": {"K": 23.2, "Ga": 24.6, "As": 42.0}}, "ground_state": {"method": "r²SCAN+rVV10", "program": "our DFT code", "energy_above_hull_meV_per_atom": 0, "magnetic_order": "none"}, "run_times": {"this_property": ["Our DFT code, r²SCAN+rVV10 single point with Bader charges (7 atoms, 480 k-points): 39 s on 4 vCPUs (Intel Xeon)."]}}